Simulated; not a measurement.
{"formula": "Ag5Zn7", "space_group": "C2/m", "property": "orbital make-up of the electronic states", "method": {"name": "r²SCAN, with Löwdin's projections of the states", "program": "our DFT code", "known_error": "In our tests on 61 crystals, our DFT code and VASP agreed within 0.05 eV on a centre and 1 point on a share nine times in ten, but another choice of orbitals often changes a share by 10 to 60% of itself, and typically moves a centre by 0.1 eV, or by 0.3 for an early metal's d and 0.7 for a metal's p."}, "notes": ["Our DFT code projects the states on free atoms' orbitals, made orthogonal by Löwdin's method, and our own script averages over energy, so counts and shares are approximate.", "A shell's centre is the mean energy of the middle 80% of its filled states, over all its element's atoms, and its marks are the means around their 10% and 90% points. Its count includes its share of the bonds, so a formally empty shell has one too.", "In our tests against measurement (in arXiv:1505.05245 and arXiv:2007.11150), r²SCAN put the d states of Zn and Cd 1.6 to 3.2 eV too high.", "Energies are from the Fermi level, and states are counted down to −12 eV, or −17 for Zn 3d. A shell may have gaps between its marks, so its centre is a mean and needn't be a level. Weight in a distant band can pull a mark far out, and the centre too.", "Densities of states are of both spins, and are converged to about 5%, except beside narrow peaks and in dips. Those at the Fermi level are averaged over about 0.1 eV, so beside a steep edge they take in its tail."], "caution": "Some of these results are doubtful; see the notes after them.", "values": {"filled_shells": {"Ag 4d": {"electrons_per_atom": 9.9, "centre_eV": -5.37, "lower_mark_eV": -6.8, "upper_mark_eV": -4.2}, "Zn 3d": {"electrons_per_atom": 10.0, "centre_eV": -7.81, "lower_mark_eV": -8.3, "upper_mark_eV": -7.1}}, "states_at_the_fermi_level_per_eV_per_atom": 0.27, "mean_states_per_eV_per_atom_in_ranges_from_the_fermi_level": {"−1.5 to 0 eV": 0.27, "−0.3 to 0 eV": 0.25, "0 to 0.3 eV": 0.26, "0 to 1.5 eV": 0.22}, "shares_at_the_fermi_level_percent": {"Ag 4d": 6, "Zn 3d": 1, "the rest": 93}, "states_at_the_fermi_level_per_eV_per_atom_of_its_element": {"Ag 4d": 0.04, "Zn 3d": 0.005}}, "structure": {"cell": {"a": 14.259, "b": 2.879, "c": 10.226, "beta": 118.32}, "sites": [["Ag", "2a", 0, 0, 0], ["Ag", "4i", 0.1599, 0, 0.4909], ["Ag", "4i", 0.2992, 0, 0.2425], ["Zn", "2d", 0, 0.5, 0.5], ["Zn", "4i", 0.033, 0, 0.7519], ["Zn", "4i", 0.3352, 0, 0.004], ["Zn", "4i", 0.3642, 0, 0.7499]], "relaxed_in": "r²SCAN", "starting_structure": "a calculated one from the Alexandria database"}, "ground_state": {"method": "r²SCAN", "program": "our DFT code", "energy_above_hull_meV_per_atom": 29, "magnetic_order": "none"}, "notes_on_the_results": {"notes": ["Within 1.5 eV of the Fermi level the density of states, per eV and atom and averaged over about 0.1 eV, is highest (0.29) at −0.70 eV. Within 1.5 eV of the Fermi level it is lowest (0.19) at +1.30 eV.", "The rest of the states lies in shells that aren't named, such as most elements' outer s, or in no orbital, as between the atoms. At the Fermi level it is so large that the named shells are a poor description. Most metals' empty p shells aren't projected on, so their neighbours' counts and shares take in part of that weight."]}, "run_times": {"this_property": ["Our DFT code, r²SCAN single point with density of states (12 atoms, 13×13×13 k-mesh, 24×24×24 k-mesh for the density of states): 5.7 min on 16 vCPUs (AMD EPYC)."]}}